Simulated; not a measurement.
{"formula": "RhAu4", "space_group": "I4/m", "property": "electric field gradients and quadrupole couplings", "method": {"name": "r²SCAN", "program": "dft", "known_error": "These runs use's own PAW data, which differ from the ground state's."}, "notes": ["The gradients are for atoms at rest. Vzz is the tensor's principal value of largest size. A coupling is the size of eQVzz/h, for the isotope's tabulated quadrupole moment Q (Stone, IAEA, INDC(NDS)-0833, 2021).", "Spin–orbit coupling is left out, which can move the gradients at and beside Au. In our tests it moved some heavy elements' by next to nothing, and Bi's in Bi₂Se₃ by over half."], "caution": "Some of these results are doubtful; see the notes after them.", "structure": {"cell": {"a": 6.394, "c": 4.093}, "sites": [["Rh", "2a", 0, 0, 0], ["Au", "8h", 0.2026, 0.3977, 0]], "relaxed_in": "r²SCAN", "starting_structure": "a calculated one from the Alexandria database"}, "values": {"sites": {"Rh": {"Vzz_1e21_V_per_m2": 2.1, "asymmetry": 0.0}, "Au": {"Vzz_1e21_V_per_m2": 1.95, "asymmetry": 0.93, "Vzz_axis": "at right angles to c", "isotope": "197Au", "quadrupole_coupling_size_MHz": 25.8, "highest_NQR_line_MHz": 14.6}}}, "ground_state": {"method": "r²SCAN", "program": "dft", "energy_above_hull_meV_per_atom": 95, "magnetic_order": "none"}, "notes_on_the_results": {"notes": ["By Löwdin's projections in the DFT code, Au's d orbitals hold 9.74 electrons, and dxy + dx²−y² − (dxz + dyz)/2 − dz² is 0.00, with z along the axis of Vzz. These counts move charge from anions to cations, so they compare only between sites with like neighbours, and to about 0.03 electron. A positive imbalance makes Vzz more positive, but uneven p orbitals, which aren't counted, often outweigh it.", "The gradient at Au is less sure than the known error says. Those of linear gold(I) were 11 to 38% too small, and those of square-planar gold(III) up to 1.9 mm/s off, most of all where the measured one is near zero.", "At Rh, a coarser mesh of k-points may change the gradient by up to a quarter, or by 0.04 × 10²¹ V/m² where it is small.", "Where the asymmetry is near 1, Vzz's sign and axis say little."]}, "run_times": {"this_property": ["r²SCAN single point with electric field gradients (5 atoms, 4,860 k-points): 79 s on 4 vCPUs (Intel Xeon).", "r²SCAN single point with electric field gradients on a coarser k-mesh as a check (5 atoms, 2,592 k-points): 51 s on 4 vCPUs (Intel Xeon).", "r²SCAN single point (5 atoms, 1,215 k-points): 24 s on 4 vCPUs (Intel Xeon).", "Together these used 10 vCPU-minutes."]}}